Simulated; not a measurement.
{"material": "amorphous Hf₈₁Si₁₉ oxynitride with 32% N", "family": "amorphous high-κ oxides", "design": {"base": "Hf", "second": "Si", "second_percent": 19, "third": null, "third_percent": 0, "fourth": null, "fourth_percent": 0, "nitrogen": 32}, "nominal_atomic_percent": {"Hf": 29.73, "N": 20.25, "O": 43.04, "Si": 6.97}, "method": "The learned potential PET-MAD-S 1.6 cooled 6 melts of about 98 atoms (starting temperature 4400 to 4500 K) at 96 to 300 K/ps, with its pressure corrected to DFT's, to 45% of their starting temperature, and then to 300 K in a few ps. r²SCAN+rVV10 then relaxed each glass's atoms and volume at 0 K. Springs kept the hot anions from pairing. So fast a quench leaves more disorder than a real glass has, and the composition may really crystallise or unmix. VASP then calculated the cells in r²SCAN+rVV10 at one k-point, without spin. A cell counts as relaxed if no force is over 0.15 eV/Å. A learned potential proposes how the ions follow a strain or a field, and directions in which it slides are pinned. That can leave one cell's modulus a fifth too high. The moduli are Voigt's averages, an upper bound. Neighbours are counted within 1.32 times the cation's usual distance to its three nearest anions, and their means are over the cations. The mean bond length averages each kind of bond's median. The formation energy is from the elements' crystals and molecules, whose runs had their own cutoff and k-meshes, with no correction. The electrons' responses are plain r²SCAN's. The spectrum is of independent electrons on a finer mesh, with the empty bands raised by HSE06's shift. Tauc's line is fitted where α is 30,000 to 200,000 per cm, and no gap is given where it ends well below the cells' lowest transitions. The index is at 633 nm, from ε∞ in a finite field, with that spectrum's dispersion.", "check_against_measurements": {"summary": "Against measurements on dense films and bulk glasses of oxides and oxynitrides, this method's mean error, and its root-mean-square error in a change, were: density 1% low and 5% (45 cases); Young's modulus 18% low and 21% (29 cases); index 1% high and 3% (34 cases); dielectric constant κ 3% low and 37% (76 cases); Tauc gap 13% low and 23% (31 cases, and 1 with no value). Over amorphous materials of all sorts, they were 1% high and 2% for 50 bond lengths, and 1% high and 13% for 53 coordination numbers. No formation energy or thermal conductivity was compared.", "properties": {"density": {"bar": "met", "least_change_taken_as_resolved": "12%"}, "Young's modulus": {"bar": "missed, with an error in a change of 21% (23% among films), against a bar of 11% and 64% for predicting no change", "least_change_taken_as_resolved": "26%"}, "refractive index": {"bar": "missed, with an error in a change of 4.1% among films, against a bar of 3.5% and 19% for predicting no change", "least_change_taken_as_resolved": "7%"}, "dielectric constant κ": {"bar": "missed, with an error in a change of 37% (45% among films), against a bar of 15% and 90% for predicting no change", "least_change_taken_as_resolved": "57%"}, "Tauc gap": {"bar": "missed, with an error in a change of 23%, against a bar of 9% and 39% for predicting no change", "least_change_taken_as_resolved": "26%"}, "mean bond length": {"bar": "missed, with an error in a change of 2.7% among films, against a bar of 2% and 22% for predicting no change", "least_change_taken_as_resolved": "4%"}, "mean coordination number": {"bar": "missed, with an error in a change of 13% (15% among films), against a bar of 10% and 69% for predicting no change", "least_change_taken_as_resolved": "17%"}}}, "density_g_per_cm3": {"mean": 8.655, "standard_error": 0.09, "cells": 6}, "youngs_modulus_gpa": {"mean": 152.126, "standard_error": 3.74, "cells": 6}, "refractive_index": {"mean": 2.22, "standard_error": 0.016, "cells": 4}, "static_dielectric_constant": {"mean": 17.917, "standard_error": 0.548, "cells": 4}, "tauc_gap_ev": {"mean": 3.854, "standard_error": 0.063, "cells": 4}, "mean_coordination": {"mean": 5.705, "standard_error": 0.037, "cells": 6}, "mean_bond_length_angstrom": {"mean": 2.07, "standard_error": 0.004, "cells": 6}, "formation_energy_ev_per_atom": {"mean": -2.895, "standard_error": 0.007, "cells": 6}, "reuss_lower_bound_on_youngs_modulus_gpa": 133.06, "neighbours": {"Hf": {"N": {"number": 2.153, "median_distance_angstrom": 2.15}, "O": {"number": 3.943, "median_distance_angstrom": 2.12}}, "N": {"Hf": {"number": 3.158, "median_distance_angstrom": 2.15}, "Si": {"number": 0.583, "median_distance_angstrom": 1.706}}, "O": {"Hf": {"number": 2.732, "median_distance_angstrom": 2.12}, "Si": {"number": 0.374, "median_distance_angstrom": 1.658}}, "Si": {"N": {"number": 1.707, "median_distance_angstrom": 1.706}, "O": {"number": 2.317, "median_distance_angstrom": 1.658}}}, "spectrum": {"note": "Near and below the gap it includes the defect states that so fast a quench leaves.", "photon_energy_ev": [2.9, 3.4, 3.9, 4.4, 4.9, 5.4, 5.9, 6.4, 6.9], "epsilon_2": [0.0, 0.0, 0.033, 0.417, 1.246, 2.301, 3.247, 4.118, 4.676]}, "notes_on_the_results": {"remarks": ["1 of the 6 melts showed Bragg peaks at first, and ended amorphous only when cooled again, faster.", "HSE06's highest filled and lowest empty levels at Γ, which may be a defect's, lie 3.78, 3.82, 4.02, 3.99 eV apart in the cells. It puts the six levels on each side of the gap 0.87 eV further apart, on average, than r²SCAN does.", "Tauc's line is fitted to the cells' mean r²SCAN spectrum of independent electrons, raised by that much, where α is 30,000 to 200,000 cm⁻¹. α first reaches 10,000 cm⁻¹ at 4.10 eV and 100,000 cm⁻¹ at 4.85 eV.", "The cells' own indices are 2.228, 2.254, 2.222, 2.174, and those cells' mean density is 8.597 g/cm³."]}, "run_times": ["melt and quench on the learned potential PET-MAD-S 1.6 (with VASP's single points, to correct its pressure), 5 runs (98 to 101 atoms): 6,953 to 9,552 s each on 4 vCPUs (AMD EPYC).", "r²SCAN+rVV10 relaxation in VASP, 6 runs (98 to 101 atoms): 409 to 880 s each on 16 vCPUs (AMD EPYC, Intel Xeon).", "r²SCAN response to a field in VASP, 4 runs (98 to 101 atoms): 1,758 to 2,720 s each on 16 vCPUs (AMD EPYC).", "r²SCAN+rVV10 force constants in VASP, 4 runs (98 to 101 atoms): 517 to 748 s each on 16 vCPUs (AMD EPYC).", "r²SCAN+rVV10 elastic constants in VASP, 6 runs (98 to 101 atoms): 952 to 1,562 s each on 16 vCPUs (AMD EPYC, Intel Xeon).", "HSE06 levels in VASP, 4 runs (98 to 101 atoms): 231 to 363 s each on 16 vCPUs (AMD EPYC).", "r²SCAN optical spectrum in VASP, 4 runs (98 to 101 atoms): 778 to 1,272 s each on 16 vCPUs (AMD EPYC).", "melt and quench on the learned potential PET-MAD-S 1.6 (98 atoms): 4,975 s on 4 vCPUs (Intel Xeon)."]}